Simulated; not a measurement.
{"series": "CH2C(CH)CH*, on the clean faces of conductors", "what_changes": "the face", "about": "These values are gathered from the members' own records, and the series may have further members that aren't given here. A pair of members is compared in the methods that have both. The methods disagree on it if two put it in opposite orders, each by more than any stated margin, and it's otherwise too close to tell if one is within that margin. Signs are counted likewise. A percentage is null where the mean size is within the margin. Agreement between methods doesn't show that they're right.", "quantities": [{"quantity": "the energy of 4 CH4(g) → CH2C(CH)CH* + 6 H2(g), in eV", "methods_and_checks": ["Plane-wave PAW DFT. rev-vdW-DF2 made the structures and vibrations, from starts that learned potentials proposed, and r²SCAN+rVV10, optB88-vdW and RPBE are single points on those structures. optB88-vdW is close kin to rev-vdW-DF2, so their agreement shows little, and RPBE has no dispersion, so it binds large fragments too weakly. A star marks what is adsorbed. Each fragment is alone in its cell on a clean face, where a film that grows is crowded and rough. Energies are electronic, with no zero-point energy unless they say so. Against 9 binding energies of H, O and small molecules on Ru, Rh and Ir, derived from measurements, the mean absolute error was 0.33 eV (29% of the mean size) in rev-vdW-DF2, 0.49 (43%) in r²SCAN+rVV10, 0.33 (29%) in optB88-vdW and 0.29 (25%) in RPBE. In rev-vdW-DF2, all of them were too strong. RPBE's error is mostly that of NH₃ and two alkanes, which it binds too weakly or not at all. In rev-vdW-DF2, 7 differences between them of over 0.2 eV (0.61 on average) were 25% off, and 100% had the right sign. So rev-vdW-DF2 missed our pass mark (0.2 eV and 25%, with differences under 50% off and 85% right in sign). Trends between faces are barely tested. No measured case had a halogen, a precursor or a large ligand, or was on Mo or a compound."], "members": [{"member": "CsCl-type RuSi(110)", "rev-vdW-DF2": 5.04, "r²SCAN+rVV10": 5.45, "optB88-vdW": 5.13, "RPBE": 6.72}, {"member": "hexagonal MoSi₂(10-11)", "rev-vdW-DF2": 3.36, "r²SCAN+rVV10": 3.8, "optB88-vdW": 3.38, "RPBE": 4.94}], "agreement": {"margin": 0.05, "all methods but RPBE": {"on_each_member's_sign": {"agree": 2, "disagree": 0}, "on_each_pair's_order": {"agree": 1, "disagree": 0}}, "all methods": {"on_each_member's_sign": {"agree": 2, "disagree": 0}, "on_each_pair's_order": {"agree": 1, "disagree": 0}}, "r²SCAN+rVV10 against rev-vdW-DF2": {"on_each_member's_sign": {"agree": 2, "disagree": 0}, "on_each_pair's_order": {"agree": 1, "disagree": 0}, "mean_difference": 0.425, "mean_absolute_difference_as_percent_of_the_mean_size": 10.1, "mean_absolute_difference_in_changes_between_members_as_percent_of_their_mean_size": 1.8}, "optB88-vdW against rev-vdW-DF2": {"on_each_member's_sign": {"agree": 2, "disagree": 0}, "on_each_pair's_order": {"agree": 1, "disagree": 0}, "mean_difference": 0.055, "mean_absolute_difference_as_percent_of_the_mean_size": 1.3, "mean_absolute_difference_in_changes_between_members_as_percent_of_their_mean_size": 4.2}, "RPBE against rev-vdW-DF2": {"on_each_member's_sign": {"agree": 2, "disagree": 0}, "on_each_pair's_order": {"agree": 1, "disagree": 0}, "mean_difference": 1.63, "mean_absolute_difference_as_percent_of_the_mean_size": 38.8, "mean_absolute_difference_in_changes_between_members_as_percent_of_their_mean_size": 6.0}}}]}